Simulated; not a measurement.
{"formula": "Ag3Po2Cl2", "space_group": "C2/m", "property": "electric field gradients and quadrupole couplings", "method": {"name": "r²SCAN+rVV10", "program": "dft", "known_error": "In our tests on 74 crystals, 83 quadrupole couplings of various elements lay typically 10% from the measured ones, and within 25% four times in five, though small ones can be far off."}, "notes": ["The gradients are for atoms at rest. Vzz is the tensor's principal value of largest size. A coupling is the size of eQVzz/h, for the isotope's tabulated quadrupole moment Q (Stone, IAEA, INDC(NDS)-0833, 2021). A site's number counts its element's sites in the structure's order.", "Spin–orbit coupling is left out, which can move the gradients at and beside Po. In our tests it moved some heavy elements' by next to nothing, and Bi's in Bi₂Se₃ by over half.", "We haven't compared a gradient at Po with measurement, so the known error doesn't cover it.", "The remaining notes are on the crystal's structure and ground state.", "Nearly all the compounds of Po from which the hull is built are copies of like elements' compounds, so a missing competing phase is likelier than usual."], "caution": "Some of these results are doubtful; see the notes after them.", "structure": {"cell": {"a": 12.96, "b": 4.038, "c": 7.51, "beta": 115.22}, "sites": [["Ag", "2a", 0, 0, 0], ["Ag", "4i", 0.273, 0, 0.2558], ["Po", "4i", 0.1027, 0, 0.4577], ["Cl", "4i", 0.3599, 0, 0.9921]], "relaxed_in": "r²SCAN+rVV10", "starting_structure": "a guess, made by putting other elements into another crystal's structure, with its cell estimated from like compounds, by learned potentials and a fit to DFT's volumes"}, "values": {"sites": {"Ag1": {"Vzz_1e21_V_per_m2": 4.3, "asymmetry": 0.87}, "Ag2": {"Vzz_1e21_V_per_m2": 5.17, "asymmetry": 0.4}, "Po": {"Vzz_1e21_V_per_m2": 96.7, "asymmetry": 0.75}, "Cl": {"Vzz_1e21_V_per_m2": 5.16, "asymmetry": 0.66, "Vzz_axis": "along b", "isotope": "35Cl", "quadrupole_coupling_size_MHz": 10.2, "highest_NQR_line_MHz": 5.45}}}, "ground_state": {"method": "r²SCAN+rVV10", "program": "dft", "energy_above_hull_meV_per_atom": 69, "magnetic_order": "none"}, "notes_on_the_results": {"notes": ["By Löwdin's projections, Cl's p orbital along the axis of Vzz holds 1.83 electrons, and the two across it 1.89 each on average. These counts move charge from anions to cations, so they compare only between sites with like neighbours, and to about 0.03 electron. In our tests an imbalance of under 0.2 electron followed the gradient poorly.", "At Ag1, Ag2 and Po, a coarser mesh of k-points may change the gradient by up to a quarter, or by 0.04 × 10²¹ V/m² where it is small.", "Where the asymmetry is near 1, Vzz's sign and axis say little.", "The remaining notes are on the crystal's structure and ground state.", "Spin–orbit coupling takes the ground state's density of states at the Fermi level from 0.44 to 0.32 per eV per atom."]}, "run_times": {"this_property": ["r²SCAN+rVV10 single point with electric field gradients, 2 runs (7 atoms): 36 s (1,250 k-points) and 57 s (2,400 k-points) on 16 vCPUs (Intel Xeon).", "r²SCAN+rVV10 single point (7 atoms, 525 k-points): 18 s on 16 vCPUs (Intel Xeon).", "Together these used 30 vCPU-minutes."]}}